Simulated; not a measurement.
{"film": "amorphous In–Ga–Zn oxide (In:Ga:Zn = 4:2:3)", "defect": "an oxygen vacancy", "series": "Oxygen vacancies in amorphous In–Ga–Zn oxide (In:Ga:Zn = 4:2:3), from site to site", "method": "Plane-wave PAW DFT in our DFT code, at the one k-point (¼, ¼, ¼) and at the film's own fixed lattice. r²SCAN found the structures, with the middle of a smooth cutoff at 330 eV in the searches and then at 540 eV. HSE06, DD-PBE0 and HISS are single points at those structures, at 510 eV. DD-PBE0 has 1/ε∞ = 0.267 of exact exchange, by the film's calculated ε∞, and HISS is a double range-separated hybrid. An even number of electrons was relaxed without spin, and then tested for a lower magnetic state in r²SCAN, but in the hybrids only at saddles with a narrow gap. \"HSE06, relaxed\" is no single point, but has each structure converged again in HSE06. At each charge DFT relaxed starting structures about the site, and for a full shell that stayed there a learned potential proposed more. The lowest form at the site was taken, which needn't be the lowest in the cell. Where hops were searched, it then settled, step by step, into any lower minimum that it reaches with its electrons kept, either over less than 0.2 eV or, if that minimum is no hop away, by a way no higher than its lowest hop. Values are for the settled form unless they say otherwise. A vacancy lies at that O site of the perfect film which is left over when all O are matched to those by the least movement, so it can move while trapped electrons stay on some of the same metals. An ionised one often settles at another site, and its main level then includes that move. Annealing, which wasn't done, would let an ionised one find lower sites and the glass close up further about it, and so raise its levels. A formation energy has the Fermi level at the conduction edge, counts O from ½O₂ and H from ½H₂ at rest, and has Kumagai and Oba's correction for a charge's images. A level (q/q′) is the Fermi level at which those charges tie. Levels are counted from the same method's conduction edge in the perfect cell, with its atoms at rest, so a negative one is in the gap and a positive one in the band. That edge is at Γ, from a 2×2×2 mesh. Electrons that spread over more than a quarter of the atoms are the band's, and give no value. Atoms' shares and charges, lengths and harmonic wavenumbers are r²SCAN's. A free energy adds the ideal gas and three modes for each atom that comes or goes, and no other change in the film's vibrations or edges. To see whether the glass itself had relaxed, each full shell's form was undone, with any missing O put back in the best of up to 25 holes. A form one hop away wasn't, and may include such a gain. It's the end of one of the lowest few hops, and others may end lower. In, Ga and Zn count as bonded to O within 2.65, 2.35 and 2.5 Å, and to H within 2.45, 2.2 and 2.25. A bond to O is broken or made if it passes that by 0.15 Å on both sides. Coordinates are in Å from the O, the vacant site, the H or the middle of two H.", "film's_making": "The film is modelled by 6 cubic, periodic and stoichiometric cells of 168 atoms, with no surface and no hydrogen of their own. A learned potential cooled each from a melt, at 10 K/ps from 1,900 to 700 K, at no pressure. 2 more of this film's cells were dropped for beginning to crystallise. r²SCAN relaxed the cells to zero pressure, though a cube keeps a shear stress of about 1 GPa, and aged them: it put a vacancy (neutral, and +2) or a proton at each O, or a hydride beside each metal atom, relaxed, undid that and relaxed again, and kept any form that was over 0.04 eV lower with no O–O or metal–metal bond. A wider search can still find lower ones. A sputtered or ALD film isn't made so, and its structure may differ.", "known_errors": "At 34 sites r²SCAN's search was repeated with twice the effort and another seed. Of their 60 forms, 49 kept their energy within 0.05 eV. Seven came out lower, by up to 0.4 eV (about 30% of r²SCAN's gap), and four higher, by up to 0.75. Forms in five compositions were relaxed again in cells eight times as large, in r²SCAN at the lower cutoff and with no new search. Some bare vacancies then gave their electrons to the band, and fell by 0.4 to 1.5 eV (30% of r²SCAN's gap or more), so the small cell can hold forms that a film wouldn't. They were all three neutral ones whose filled level lay within 0.3 eV of the conduction edge, three of 13 from there to 0.7, and seven of nine at +1 within 0.6, but none of 13 deeper forms. With electrons kept at the defect, 39 levels moved by 0.05 eV (root mean square; 4% of that gap), and 81 formation energies by 0.06, but 20 others, in which more than five atoms move over 0.5 Å, by 0.18 (15%). At the same structures, 16 r²SCAN levels differed in VASP by 0.04 eV, and 40 formation energies by 0.07 (root mean squares; 3 and 5% of the gap). From each method's conduction edge, 29 levels lay on average 0.57 eV higher in r²SCAN than in the RPA with G₀W₀'s edge, and 0.40 higher in HSE06 (19 and 14% of G₀W₀'s gap). DD-PBE0's and HISS's differed from the RPA's by 2 and 5% of it (root mean squares), though their gaps are 17% wider. Where the ionised vacancy barely stays at its site, how far it settles depends on the search. ", "lab_check": "We found no measured thermodynamic level or formation energy of this defect in an amorphous film, so those and their trends with composition are unchecked. In crystalline ZnO, each method makes the vacancy deep, with no stable +1 charge, as is observed. Its filled level's depth there was 32% (1.0 eV) less than its absorption peak's energy in HSE06, which misses our bar of 0.8 eV, and 9 to 11% less in DD-PBE0 and HISS. With no bar set, 53 neutral vacancies' filled levels in amorphous InGaZnO₄ were compared with the mean optical depths of states in two sorts of transistor, which were put down to vacancies only by comparison with DFT. On average HSE06's were 17 and 31% too shallow, DD-PBE0's 36 and 13% too deep, and HISS's within 15%. HSE06's gap of amorphous InGaZnO₄ is 21% under measured ones, and DD-PBE0's and HISS's are 8 to 9% over.", "cell": {"atoms": "In32 Ga16 Zn24 O96", "side_Å": 12.83, "film's_density_g/cm³": 6.04}, "site": "cell 1, site 87 (InGa2), an O that was chosen at random, apart from its cell's others", "that_O_in_the_perfect_film": {"its_metals_(and_how_many_O_each_has)": "Ga at 1.85 Å (5 O), Ga at 1.90 Å (4 O), In at 2.05 Å (5 O)", "Bader_charge_e": -1.31, "electron's_potential_energy_over_the_mean_at_O_eV": -0.45, "atoms_within_3.5_Å_xyz": "O 0.00 0.00 0.00; Ga -0.05 1.84 -0.24; Ga 0.97 -0.83 1.41; In -1.59 -0.95 -0.89; O 1.95 -1.13 -1.64; In 1.00 0.41 -2.65; O 1.80 2.21 -0.30; O -0.12 -0.47 2.84; O -0.40 2.00 -2.09; O 0.97 -2.64 0.99; O -2.83 -0.45 0.86; O -0.22 2.76 1.34; O 2.77 -0.37 1.33; O -0.78 -0.82 -2.93; O -2.35 2.08 -0.16; Zn -0.19 1.47 2.94; Zn 1.68 -2.88 -0.97"}, "cell's_gap_eV": {"r²SCAN": 1.17, "HSE06": 2.24, "DD-PBE0": 3.1, "HISS": 3.19, "HSE06, relaxed": 2.29}, "calculated_static_permittivity_in_the_correction": 13.1, "charges": [{"charge": "+2", "starting_structures": "29, of which 6 went to another place or bonding", "has_settled_at_another_O_site": {"its_metals_(and_how_many_O_each_has)": "Ga at 1.89 Å (5 O), In at 2.20 Å (5 O), In at 2.32 Å (6 O), In at 2.36 Å (6 O)", "Bader_charge_e": -1.3, "electron's_potential_energy_over_the_mean_at_O_eV": -0.44}, "from_the_chosen_site_Å": 2.92, "film's_change": {"furthest_move": "O by 1.60 Å", "move_over_0.5_Å": "4 O, 2 Ga and 1 Zn", "bonds_broken": "4 In–O and 2 Zn–O", "bonds_made": "4 In–O, 2 Ga–O and 1 Zn–O"}, "atoms_within_3.5_Å_xyz": "O 0.13 -1.18 1.08; O 0.60 0.57 -1.84; In 1.30 -1.41 -0.72; In 0.40 2.28 -0.54; In -2.73 -0.15 -0.11; O -1.80 1.72 -1.25; Ga 1.28 -0.93 2.45; O -2.26 0.27 1.85; O -0.45 -2.74 -1.00; O -0.71 2.73 1.12; O 2.41 0.36 1.87; In -1.13 -2.81 1.09; Zn -1.06 1.56 2.70; In -1.34 0.62 -3.03; O 3.25 -0.53 -1.02", "formation_energy_eV": {"r²SCAN": 3.46, "HSE06": 3.53, "DD-PBE0": 4.28, "HISS": 4.56, "HSE06, relaxed": 3.57}, "of_which_the_images'_correction_in_r²SCAN_eV": 0.38, "a_lower_form_one_hop_away": {"hop": "the vacancy moves", "barrier_in_r²SCAN_eV": 0.95, "formation_energy_eV": {"r²SCAN": 2.88, "HSE06": 3.0, "DD-PBE0": 3.75, "HISS": 4.01, "HSE06, relaxed": 3.04}}, "formation_energy_at_the_chosen_site,_before_it_settles_eV": {"r²SCAN": 3.71, "HSE06": 3.99, "DD-PBE0": 4.78, "HISS": 5.31}}, {"charge": "+1", "starting_structures": "6, of which 1 gave electrons to the conduction band", "trapped_electrons": {"of_the_highest_filled_level": "In with 4 O has 21% (and gains 0.37 e), Ga with 4 O has 17% (and gains 0.34 e)", "closest_of_those_metals": "In–Ga at 2.97 Å, against 3.25 in the perfect film"}, "film's_change": {"furthest_move": "Ga by 0.97 Å", "move_over_0.5_Å": "1 Ga and 1 Zn", "bonds_broken": "1 Zn–O", "bonds_made": "1 Ga–O and 1 Zn–O"}, "trapped_electrons'_Kohn–Sham_level_eV": {"r²SCAN": -0.89, "HSE06": -1.52, "DD-PBE0": -2.32, "HISS": -2.19, "HSE06, relaxed": -1.47}, "formation_energy_eV": {"r²SCAN": 4.16, "HSE06": 4.26, "DD-PBE0": 4.68, "HISS": 5.17, "HSE06, relaxed": 4.27}, "of_which_the_images'_correction_in_r²SCAN_eV": 0.1}, {"charge": "0", "starting_structures": "32", "trapped_electrons": {"of_the_highest_filled_level": "Ga with 3 O has 18% (and gains 0.60 e), In with 4 O has 18% (and gains 0.55 e)", "closest_of_those_metals": "Ga–In at 2.65 Å, against 3.25 in the perfect film"}, "film's_change": {"furthest_move": "Ga by 0.99 Å", "move_over_0.5_Å": "1 Ga and 1 Zn", "bonds_broken": "1 Zn–O", "bonds_made": "1 Ga–O and 2 Zn–O"}, "atoms_within_3.5_Å_xyz": "Ga -0.01 1.49 -0.26; In -1.37 -0.74 -0.75; O 1.85 -0.91 -1.47; O 1.81 2.03 -0.32; O -0.26 2.55 1.24; Ga 1.22 -1.31 2.24; In 0.98 0.49 -2.76; O -0.30 -0.60 2.90; O -0.40 2.07 -2.10; O -2.83 -0.37 0.93; O 1.02 -2.72 1.06; O -0.75 -0.78 -2.99; Zn -0.22 1.35 2.89; O 2.72 -0.44 1.63; Zn 1.59 -2.72 -0.95; O -2.55 2.21 -0.16; O -1.77 -2.79 -0.76", "trapped_electrons'_Kohn–Sham_level_eV": {"r²SCAN": -0.76, "HSE06": -1.41, "DD-PBE0": -2.2, "HISS": -2.0, "HSE06, relaxed": -1.44}, "formation_energy_eV": {"r²SCAN": 3.68, "HSE06": 3.49, "DD-PBE0": 3.54, "HISS": 4.0, "HSE06, relaxed": 3.48}}], "level_(+2/0)_from_the_conduction_edge_eV": {"r²SCAN": 0.11, "HSE06": -0.02, "DD-PBE0": -0.37, "HISS": -0.28, "HSE06, relaxed": -0.05}, "that_level_with_the_lower_forms_one_hop_away_eV": {"r²SCAN": 0.4, "HSE06": 0.25, "DD-PBE0": -0.11, "HISS": -0.01, "HSE06, relaxed": 0.22}, "stable_charge_at_the_conduction_edge,_before_any_hop": {"r²SCAN": "+2", "HSE06": "0", "DD-PBE0": "0", "HISS": "0", "HSE06, relaxed": "0"}, "those_methods_agree_on_it": false, "levels_with_every_charge_at_the_chosen_site_eV": {"(+2/0)": {"r²SCAN": -0.01, "HSE06": -0.25, "DD-PBE0": -0.62, "HISS": -0.65}, "(+2/+1)": {"r²SCAN": 0.45, "HSE06": 0.27, "DD-PBE0": -0.1, "HISS": -0.14}, "(+1/0)": {"r²SCAN": -0.48, "HSE06": -0.76, "DD-PBE0": -1.14, "HISS": -1.17, "HSE06, relaxed": -0.79}}, "correlation_energy_U_there,_the_second_electron's_level_less_the_first's_eV": {"r²SCAN": -0.92, "HSE06": -1.03, "DD-PBE0": -1.04, "HISS": -1.04}, "repeats": [{"method": "Exact exchange with RPA correlation in our DFT code, on r²SCAN's orbitals, with a screening cutoff of 200 eV and at the same k-point and structures. The program warns of so coarse a mesh, but in one InGaZnO₄ cell a 2×2×2 one moved a level and two barriers by under 0.01 eV (about 1% of a barrier). The gap and the edge are G₀W₀'s, on r²SCAN, with a 2×2×2 mesh and a screening cutoff of 100 eV, and the images' correction is r²SCAN's.", "cell's_gap_eV": 2.52, "level_(+2/0)_from_the_conduction_edge_eV": -0.38}], "notes": ["At charge +1, the program warns of unconfirmed_state in HSE06, DD-PBE0, HISS and relaxed HSE06.", "In HSE06 and relaxed HSE06, the other charge is the stable one after that hop."], "note_on_the_runs": "A run of rough relaxations has up to four, with the time of all and the steps of the longest.", "run_times": ["rough r²SCAN relaxations of a search, in our DFT code, 43 runs (167 to 168 atoms): 52 to 615 s each on 8 vCPUs (AMD EPYC, Intel Xeon).", "relaxations with a learned potential, and not DFT, 2 runs (167 atoms): 3 to 5 s each on one shared H100.", "r²SCAN relaxation and single point, in our DFT code, 6 runs (167 to 168 atoms): 187 to 572 s each on 8 vCPUs (AMD EPYC).", "single points in HSE06, DD-PBE0, HISS, with the search for lower states, in our DFT code, 5 runs (167 to 168 atoms): 38 to 179 s each on one H200.", "HSE06 relaxation and single point, in our DFT code, 5 runs (167 to 168 atoms): 21 to 71 s each on one H200.", "rough r²SCAN relaxations of a search, in our DFT code, 3 runs (167 atoms): 183 to 209 s each on 4 vCPUs (AMD EPYC).", "the molecule O₂ in each method, in our DFT code (2 atoms): 291 s on 8 vCPUs (AMD EPYC).", "r²SCAN force constants by finite differences, in our DFT code (168 atoms): 244 s on 8 vCPUs (AMD EPYC).", "single point with r²SCAN, then GW, in our DFT code (168 atoms): 42 s on one H200.", "single point with r²SCAN, then the RPA, in our DFT code, 2 runs (167 atoms): 87 s each on one H200.", "r²SCAN relaxation and single point, in our DFT code (168 atoms): 16 s on one H200.", "single points in r²SCAN, HSE06, DD-PBE0, HISS, with the search for lower states, in our DFT code (168 atoms): 123 s on one H200.", "single points in HSE06, with the search for lower states, in our DFT code (168 atoms): 40 s on one H200."]}